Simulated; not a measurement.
{"formula": "KHgBrF2", "space_group": "P2_1/m", "property": "electric field gradients and quadrupole couplings", "method": {"name": "r²SCAN+rVV10", "program": "dft", "known_error": "These runs use's own PAW data, which differ from the ground state's."}, "notes": ["The gradients are for atoms at rest. Vzz is the tensor's principal value of largest size. A coupling is the size of eQVzz/h, for the isotope's tabulated quadrupole moment Q (Stone, IAEA, INDC(NDS)-0833, 2021). A site's number counts its element's sites in the structure's order.", "Spin–orbit coupling is left out, which can move the gradients at and beside Hg. In our tests it moved some heavy elements' by next to nothing, and Bi's in Bi₂Se₃ by over half.", "We haven't compared a gradient at Hg with measurement, so the known error doesn't cover it.", "The remaining notes are on the crystal's structure and ground state.", "The gap of a halide in r²SCAN+rVV10 is typically 25 to 35% too narrow, by our tests."], "caution": "Some of these results are doubtful; see the notes after them.", "values": {"sites": {"K": {"Vzz_1e21_V_per_m2": 1.98, "asymmetry": 0.57, "isotope": "39K", "quadrupole_coupling_size_MHz": 2.88, "highest_NQR_line_MHz": 1.52}, "Hg": {"Vzz_1e21_V_per_m2": -25.5, "asymmetry": 0.84, "Vzz_axis": "at 13° to its shortest bond (to F)", "isotope": "201Hg", "quadrupole_coupling_size_MHz": 238, "highest_NQR_line_MHz": 132}, "Br": {"Vzz_1e21_V_per_m2": 38.2, "asymmetry": 0.0, "isotope": "79Br", "quadrupole_coupling_size_MHz": 285, "highest_NQR_line_MHz": 143}, "F1": {"Vzz_1e21_V_per_m2": 6.7, "asymmetry": 0.07}, "F2": {"Vzz_1e21_V_per_m2": 8.52, "asymmetry": 0.71}}}, "structure": {"cell": {"a": 6.326, "b": 4.493, "c": 8.05, "beta": 100.14}, "sites": [["K", "2e", 0.1984, 0.25, 0.4096], ["Hg", "2e", 0.189, 0.25, 0.9096], ["Br", "2e", 0.5356, 0.25, 0.7984], ["F", "2e", 0.9791, 0.25, 0.647], ["F", "2e", 0.986, 0.25, 0.0993]], "relaxed_in": "r²SCAN+rVV10", "starting_structure": "a calculated one from the Alexandria database"}, "ground_state": {"method": "r²SCAN+rVV10", "program": "dft", "energy_above_hull_meV_per_atom": 32, "magnetic_order": "none"}, "notes_on_the_results": {"notes": ["Where the asymmetry is near 1, Vzz's sign and axis say little."]}, "run_times": {"this_property": ["r²SCAN+rVV10 single point with electric field gradients (10 atoms, 180 k-points): 12 s on 4 vCPUs (Intel Xeon)."]}}